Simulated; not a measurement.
{"formula": "BAs", "space_group": "F-43m", "property": "a dopant's or impurity's charge states, levels and formation energy", "of": {"defect": "Cd on B's site"}, "series": ["Guests on B's site in BAs (F-43m)", "Cd on B's site in different crystals"], "results": {"r²SCAN": {"method": {"name": "r²SCAN supercell at one k-point, searched from several starting structures in PBEsol, corrected for its size, and set against HSE06's band edges, with the energies of the states that are stable or nearly so from a larger supercell of 128 atoms at four k-points", "program": "VASP 6.6.1 for the supercells and the alignment of the band edges, and our DFT code for the host's permittivities, gap in HSE06 and competing phases, with our own scripts for the search, the relaxations and the size correction", "known_error": "As it's run here, 23 levels of single acceptors were 0.20 eV from measured ones on average, or 48% of their mean depth, and mostly too deep. It gave no value for 1 more, which may be the harder ones. The tests of the method as it's run here weren't blind: the calculation, and our rules for which values count, were refined after results on those cases had been seen, though nothing was fitted to them. With earlier builds and no larger supercell, a blind test missed our pass mark on 15 acceptors, whose depths were 0.20 eV from measured ones on average (75% of the mean depth), and mostly too large. Formation energies were checked only for 8 interstitial 3d metals in Si, and were 0.43 eV (16%) from measured ones on average, and mostly too low.", "formation_energies": "They are VASP's, all lowered by 0.08 eV, which is our DFT code's difference from it on single points at a charge of −1, each with its own elements. That is because VASP's PAW files here are lighter."}, "values": {"host_band_gap_in_HSE06_eV": 1.83, "stable_charges": [0, -1], "further_charges_may_be_stable": true, "transition_levels": [{"charges": "0/-1", "above_valence_band_eV": 0.65, "below_conduction_band_eV": 1.18}], "formation_energy_with_fermi_level_at_valence_band_top_eV": {"0": 4.08, "-1": 4.72}, "formation_energy_with_fermi_level_in_mid_gap_eV": 3.81, "growth_for_these_energies": {"favours_the_defect": "most", "chemical_potentials_from_elements_at_0_K_eV": {"Cd": -0.44, "B": -0.24}, "in_equilibrium_with": ["the phases into which the crystal would decompose, in its place", "elemental As", "solid CdAs₂ from the Materials Project", "solid B₆As from the Materials Project"]}, "unpaired_electrons": {"0": 1, "-1": 0}, "capture_of_a_carrier": {"check_of_the_relaxation_energy": {"method": "r²SCAN in VASP, on its own structures, corrected for each cell's size", "in_the_first_supercell_at_one_k_point_eV": 0.12, "in_128_atoms_with_four_k_points_eV": 0.07, "note": "With those four the defect's level is a partly filled band, which can hide a real Jahn–Teller distortion, so that cell's value may itself be too low."}, "charge_before": 0, "captures": "electron", "zero_phonon_line_eV": 1.18, "relaxation_energy_eV": 0.12, "mean_phonon_energy_meV": 70, "huang_rhys_factor": 1.7, "classical_barrier_to_nonradiative_capture_eV": 2.44, "emission_peak_if_radiative_eV": 1.06, "emission_width_at_300_K_eV": 0.23}}, "bader_charges": {"method": "Bader's partition of r²SCAN's density in our DFT code, on VASP's structures and spins, in units of e. They are usually much smaller than formal charges.", "by_the_cell's_charge": {"+1": {"guest": 0.35, "atom_that_it_replaces": 0.21, "nearest_neighbours": [{"element": "As", "count": 4, "mean_charge": -0.33, "in_the_perfect_crystal": -0.21}]}, "0": {"guest": 0.32, "atom_that_it_replaces": 0.21, "nearest_neighbours": [{"element": "As", "count": 4, "mean_charge": -0.35, "in_the_perfect_crystal": -0.21}]}, "−1": {"guest": 0.29, "atom_that_it_replaces": 0.21, "nearest_neighbours": [{"element": "As", "count": 4, "mean_charge": -0.38, "in_the_perfect_crystal": -0.21}]}}}, "second_code": {"method": "Our DFT code repeated the stable states in r²SCAN as single points on VASP's structures and spins, with its own PAW files and its own energies of the elements. It then searched each for a lower electronic state, with the spin free and the atoms held. The structures, the band edges, any change in a larger supercell and any hydrogen-like estimate are taken from the first calculation, so those aren't checked.", "levels_above_valence_band": {"(0/−1)": {"VASP_eV": 0.65, "dft_eV": 0.65, "difference_as_percent_of_the_gap": -0.1}}, "formation_energy_from_the_elements_in_mid_gap": {"VASP_eV": 3.69, "dft_eV": 3.62, "difference_as_percent": -2.1}, "search_by_charge": {"+1": "It found no state more than 0.05 eV lower.", "0": "It found no state more than 0.05 eV lower.", "−1": "It found no state more than 0.05 eV lower."}}, "g0w0": {"method": "Our DFT code ran G₀W₀ from r²SCAN, without spin–orbit coupling, on the host's own cell, with a k-mesh of 5×5×5, and on the defect's closed shells, with the supercell's 54 sites and one k-point. A closed shell's quasiparticle gives the level with the atoms held, and our own code corrects that for the cell's size, taking its charge as a point. VASP's energy of the relaxation that follows is added where an electron leaves, and subtracted where one arrives. A level that takes several electrons at once is the mean of its steps. These levels weren't converged in the cell's size or checked against measurements, and a d or f level can depend strongly on the functional from which G₀W₀ starts.", "host's_gap_eV": 2.01, "levels": {"(0/−1)": {"r²SCAN's_level_as_percent_of_HSE06's_gap": 36, "G₀W₀'s_level_above_its_valence_band_eV": 0.57, "as_percent_of_its_gap": 28, "steps": [{"from_charge": -1, "to_charge": 0, "G₀W₀'s_level_with_the_atoms_held_eV": 0.76, "r²SCAN's_relaxation_energy_eV": 0.1, "change_in_a_larger_supercell_eV": -0.29}]}}}}, "HSE06": {"method": {"name": "HSE06 supercell at one k-point, with the atoms relaxed from where r²SCAN left them after a search in PBEsol, and corrected for its size, with r²SCAN's changes of energy in a larger supercell of 128 atoms at four k-points", "program": "Our DFT code, after the semilocal runs in VASP 6.6.1, with our own scripts for the search, the relaxations and the size correction", "known_error": "As it's run here, 22 levels of single acceptors were 0.12 eV from measured ones on average, or 29% of their mean depth. It gave no value for 2 more, which may be the harder ones. The tests of the method as it's run here weren't blind: the calculation, and our rules for which values count, were refined after results on those cases had been seen, though nothing was fitted to them."}, "values": {"host_band_gap_eV": 1.83, "stable_charges": [1, 0, -1], "transition_levels": [{"charges": "+1/0", "above_valence_band_eV": 0.1, "below_conduction_band_eV": 1.73}, {"charges": "0/-1", "above_valence_band_eV": 0.5, "below_conduction_band_eV": 1.33}]}}, "DD-RSH-CAM": {"method": {"name": "DD-RSH-CAM supercell at one k-point, with the atoms relaxed from where r²SCAN left them after a search in PBEsol, and corrected for its size, with r²SCAN's changes of energy in a larger supercell of 128 atoms at four k-points", "program": "Our DFT code, after the semilocal runs in VASP 6.6.1, with our own scripts for the search, the relaxations and the size correction", "known_error": "As it's run here, 20 levels of single acceptors were 0.53 eV from measured ones on average, or 122% of their mean depth, and mostly too deep. We count that as a miss. It gave no value for 4 more, which may be the harder ones. The tests of the method as it's run here weren't blind: the calculation, and our rules for which values count, were refined after results on those cases had been seen, though nothing was fitted to them."}, "values": {"host_band_gap_eV": 1.79, "stable_charges": [1, 0, -1], "transition_levels": [{"charges": "+1/0", "above_valence_band_eV": 0.18, "below_conduction_band_eV": 1.61}, {"charges": "0/-1", "above_valence_band_eV": 0.57, "below_conduction_band_eV": 1.22}]}}}, "formation_energy_from_the_elements_in_mid_gap": {"about": "The guest comes from its element at 0 K, and any atom that it replaces returns to its own, so no compound limits their chemical potentials. The Fermi level is in the middle of HSE06's gap, and each method has its own lowest charge there. The elements have r²SCAN's structures and magnetic orders in each method, but for weak moments and moves worth under 0.05 eV, and any change that r²SCAN found in a larger supercell is added in each. Unless it's noted otherwise, the r²SCAN and rev-vdW-DF2 values are VASP's, shifted by our DFT code's difference from it on single points in r²SCAN. The HSE06 value comes from the same code and supercells as its levels, with no dispersion forces. The rev-vdW-DF2 value comes from single points in VASP on r²SCAN's structures and spins, at each charge within 0.5 eV of the lowest in r²SCAN. HSE06's and rev-vdW-DF2's formation energies haven't been checked against measurements.", "r²SCAN": {"program": "VASP, shifted towards our DFT code", "charge": -1, "energy_eV": 3.62}, "HSE06": {"program": "our DFT code", "charge": -1, "energy_eV": 3.62, "by_charge_with_fermi_level_at_valence_band_top_eV": {"+1": 3.94, "0": 4.04, "−1": 4.54}}, "rev-vdW-DF2": {"program": "VASP, shifted towards our DFT code", "charge": -1, "energy_eV": 3.61}, "agreement": {"on_the_sign": "they agree", "spread_eV": 0.01, "spread_as_percent_of_the_mean_size": 0}}, "explaining_quantities": {"about": "These are for the first supercell, and the charges that came out stable, except those whose energy is only an estimate. Each functional relaxes from the last one's structure, and stops once it's predicted to gain under 8 meV more (16 in r²SCAN, after its first step), so distances may be a few hundredths of an Å off its own minimum, or still the last one's. One k-point can split bonds that should be equal, by as much as 6% for a soft centre in a narrow gap, and so a splitting of that size doesn't show a real distortion. A guest's move off its site may be false too. Orbitals are Kohn–Sham ones at the supercell's one k-point, which misses the band edges, and count from that functional's own valence-band top with no correction for the cell's charge, so they aren't transition levels. The nearest atoms needn't all be bonded.", "host_band_edges_on_r²SCAN's_structure_with_the_mean_potentials_aligned": {"r²SCAN": {"valence_band_top_eV": 0.0, "conduction_band_bottom_eV": 1.37}, "HSE06": {"valence_band_top_eV": -0.3, "conduction_band_bottom_eV": 1.52}}, "host_static_permittivity_in_r²SCAN_principal_values": [9.4, 9.4, 9.4], "r²SCAN": {"moments_and_shares": "within VASP's atomic spheres", "nearest_atoms_of_the_replaced_atom_Å": {"As": [2.07, 2.07, 2.08, 2.08]}, "by_charge": {"+1": {"is_settled": false, "no_atom_moved_in_this_functional": true, "nearest_atoms_Å": {"As": [2.35, 2.35, 2.42, 2.43]}, "guest_off_its_site_Å": 0.06, "largest_move_of_a_host_atom_Å": 0.33, "the_cell's_moment_μB": 0, "highest_filled_orbital": {"eV": -0.17, "percent_on_the_guest": 15}, "lowest_empty_orbital": {"eV": 0.4, "percent_on_the_guest": 9}}, "0": {"no_atom_moved_in_this_functional": true, "nearest_atoms_Å": {"As": [2.36, 2.36, 2.39, 2.39]}, "guest_off_its_site_Å": 0.05, "largest_move_of_a_host_atom_Å": 0.31, "the_cell's_moment_μB": 1, "moment_on_the_guest_μB": 0.07, "highest_filled_orbital": {"eV": 0.22, "percent_on_the_guest": 9}, "lowest_empty_orbital": {"eV": 0.53, "percent_on_the_guest": 11}}, "-1": {"no_atom_moved_in_this_functional": true, "nearest_atoms_Å": {"As": [2.35, 2.35, 2.36, 2.36]}, "guest_off_its_site_Å": 0.05, "largest_move_of_a_host_atom_Å": 0.31, "the_cell's_moment_μB": 0, "highest_filled_orbital": {"eV": 0.42, "percent_on_the_guest": 12}, "lowest_empty_orbital": {"eV": 1.96, "percent_on_the_guest": 1}}}}, "HSE06": {"moments_and_shares": "Hirshfeld's and Voronoi's, in our DFT code", "nearest_atoms_of_the_replaced_atom_Å": {"As": [2.07, 2.07, 2.08, 2.08]}, "by_charge": {"+1": {"nearest_atoms_Å": {"As": [2.35, 2.35, 2.45, 2.45]}, "guest_off_its_site_Å": 0.06, "largest_move_of_a_host_atom_Å": 0.35, "the_cell's_moment_μB": 0, "highest_filled_orbital": {"eV": -0.18, "percent_on_the_guest": 14}, "lowest_empty_orbital": {"eV": 0.75, "percent_on_the_guest": 9}}, "0": {"nearest_atoms_Å": {"As": [2.35, 2.35, 2.41, 2.41]}, "guest_off_its_site_Å": 0.06, "largest_move_of_a_host_atom_Å": 0.31, "the_cell's_moment_μB": 1, "moment_on_the_guest_μB": 0.12, "highest_filled_orbital": {"eV": 0.17, "percent_on_the_guest": 8}, "lowest_empty_orbital": {"eV": 0.91, "percent_on_the_guest": 11}}, "-1": {"no_atom_moved_in_this_functional": true, "nearest_atoms_Å": {"As": [2.35, 2.35, 2.36, 2.36]}, "guest_off_its_site_Å": 0.05, "largest_move_of_a_host_atom_Å": 0.31, "the_cell's_moment_μB": 0, "highest_filled_orbital": {"eV": 0.36, "percent_on_the_guest": 11}, "lowest_empty_orbital": {"eV": 2.45, "percent_on_the_guest": 1}}}}, "DD-RSH-CAM": {"moments_and_shares": "Hirshfeld's and Voronoi's, in our DFT code", "nearest_atoms_of_the_replaced_atom_Å": {"As": [2.07, 2.07, 2.08, 2.08]}, "by_charge": {"+1": {"nearest_atoms_Å": {"As": [2.37, 2.37, 2.45, 2.46]}, "guest_off_its_site_Å": 0.06, "largest_move_of_a_host_atom_Å": 0.36, "the_cell's_moment_μB": 0, "highest_filled_orbital": {"eV": -0.14, "percent_on_the_guest": 13}, "lowest_empty_orbital": {"eV": 0.89, "percent_on_the_guest": 9}}, "0": {"nearest_atoms_Å": {"As": [2.36, 2.36, 2.42, 2.42]}, "guest_off_its_site_Å": 0.06, "largest_move_of_a_host_atom_Å": 0.32, "the_cell's_moment_μB": 1, "moment_on_the_guest_μB": 0.11, "highest_filled_orbital": {"eV": 0.21, "percent_on_the_guest": 8}, "lowest_empty_orbital": {"eV": 1.04, "percent_on_the_guest": 10}}, "-1": {"no_atom_moved_in_this_functional": true, "nearest_atoms_Å": {"As": [2.35, 2.35, 2.36, 2.36]}, "guest_off_its_site_Å": 0.05, "largest_move_of_a_host_atom_Å": 0.31, "the_cell's_moment_μB": 0, "highest_filled_orbital": {"eV": 0.38, "percent_on_the_guest": 11}, "lowest_empty_orbital": {"eV": 2.41, "percent_on_the_guest": 1}}}}}, "structure": {"host": {"relaxed_in": "r²SCAN", "relaxed_by": "our DFT code", "cell": {"a": 4.784}, "sites": [["B", "4a", 0, 0, 0], ["As", "4c", 0.25, 0.25, 0.25]], "starting_structure": "a measured one from the Crystallography Open Database"}, "defect_in_r²SCAN": {"supercell_vectors_Å": [[-7.177, 0.0, 7.177], [0.0, 7.177, 7.177], [-7.177, 7.177, 0.0]], "the_16_nearest_atoms_from_the_guest_by_charge_Å": {"+1, not settled": [["As", 1.37, -1.39, -1.3], ["As", -1.39, 1.38, -1.3], ["As", 1.35, 1.35, 1.48], ["As", -1.36, -1.36, 1.48], ["B", 2.38, 2.39, 0.02], ["B", 2.41, -0.01, -2.38], ["B", -2.4, -2.4, 0.02], ["B", -0.02, 2.42, -2.38], ["B", 0.0, -2.43, -2.38], ["B", -2.43, 0.0, -2.38], ["B", 2.41, -2.43, 0.05], ["B", -2.43, 2.42, 0.05], ["B", 2.41, -0.02, 2.48], ["B", -0.02, 2.42, 2.48], ["B", 0.01, -2.42, 2.48], ["B", -2.43, 0.01, 2.48]], "0": [["As", 1.38, -1.39, -1.32], ["As", -1.38, 1.39, -1.32], ["As", 1.35, 1.35, 1.44], ["As", -1.35, -1.35, 1.44], ["B", 0.01, -2.43, -2.38], ["B", -2.43, 0.01, -2.38], ["B", 2.43, -0.01, -2.38], ["B", -0.01, 2.43, -2.38], ["B", -2.41, -2.41, 0.04], ["B", 2.41, 2.41, 0.04], ["B", -2.42, 2.42, 0.04], ["B", 2.42, -2.42, 0.04], ["B", -0.01, 2.42, 2.48], ["B", 0.01, -2.42, 2.48], ["B", -2.42, 0.01, 2.48], ["B", 2.42, -0.01, 2.48]], "-1": [["As", 1.37, -1.38, -1.32], ["As", -1.37, 1.38, -1.32], ["As", 1.34, 1.35, 1.4], ["As", -1.34, -1.35, 1.4], ["B", 0.02, -2.43, -2.37], ["B", 2.42, -0.02, -2.37], ["B", -0.02, 2.43, -2.37], ["B", -2.43, 0.02, -2.37], ["B", 2.42, -2.42, 0.04], ["B", -2.42, 2.42, 0.04], ["B", 2.42, 2.43, 0.07], ["B", -2.43, -2.43, 0.07], ["B", 0.0, 2.42, 2.47], ["B", 2.42, 0.01, 2.48], ["B", -0.01, -2.42, 2.47], ["B", -2.42, -0.01, 2.47]]}}}, "notes": {"on all the methods": ["Charges from +3 to −1 were calculated, in a supercell of 54 atoms whose images lie 10.1 Å apart. There, at one mean-value k-point, away from Γ, VASP relaxed 26 defect structures with PBEsol, and then, with r²SCAN, the best at each charge that the defect held. A relaxation stops, often at its first step in the second functional, once it is predicted to gain under 4 meV more in the first or 8 meV in the second (16 after its first step), and that gain is counted. One that runs out of steps may have up to 50 meV left. The size correction (after Kumagai and Oba) uses a static permittivity of 9.4. Of the structures in PBEsol, 12 began from random distortions, at charges of +1, 0 and −1. Where PBEsol left other forms near the best there, the lowest few were relaxed in r²SCAN too. That stage found no clearly lower state that is counted.", "This Cd has no valence electron left to give once the defect's charge is −1, so at +1 the further holes are on the host's atoms.", "At a charge of −1 the larger supercell changed the energy by far more than is usual, so the two cells may have relaxed to different structures, and the energies and levels there are less sure. The capture's numbers may then be far off, since its energy includes that change, and its relaxation is the first cell's.", "Only the nearest neighbours are listed, so longer bonds may be left out.", "Every value leaves out spin–orbit coupling, which in r²SCAN narrows the host's gap by 0.07 eV (5%).", "The host was relaxed with its symmetry kept. On a coarser k-mesh that both codes took, VASP's gap with the supercell's PAW files differs from our DFT code's in HSE06 by +0.004 eV (+0.2%), and in DD-RSH-CAM by +0.047 eV (+2.6%). The conduction-band bottom is set by our DFT code's gap, so depths below it from VASP's cells would change by as much against VASP's own.", "DD-RSH-CAM's share of exact exchange comes from the electronic permittivity in r²SCAN, and wasn't made self-consistent. Fitted to the screening in the random-phase approximation on r²SCAN's bands, its inverse range is 1.37 Å⁻¹.", "The search can still miss a lower structure. In 91 settled defects of a random sample, twelve further random starting structures at each charge that they held lowered the least energy at some Fermi level by over 0.1 eV in 11, in r²SCAN's first supercell. The median of those falls was 0.4 eV (17% of the gap), and the largest 1.9 eV. Counting unstable charges too, 27 of 424 states fell by over 0.1 eV. This record's values include no such further random structures.", "To scale any error here, 0.1 eV is 5.5% of this crystal's gap in HSE06. The tests and other runs of ours that the methods' notes cite mostly used earlier builds of the programs."], "on r²SCAN": ["Aligned by the mean electrostatic potential, HSE06's valence-band top lies 0.30 eV below r²SCAN's, and its conduction-band bottom 0.15 eV above r²SCAN's, whose gap is 1.37 eV with the supercell's settings. Unless it is said below, a deep level stays put while those edges move, so its depth changes by that edge's shift.", "With r²SCAN, VASP also relaxed the states that are stable or nearly so in a larger supercell, of 128 atoms whose images lie 13.5 Å apart, and corrected them likewise. That changed their energies by −0.03 eV at +1, −0.21 eV at 0 and −0.50 eV at −1. In that cell they and the perfect crystal were last relaxed with four k-points in place of one, which by itself changed their energies by up to 0.17 eV. The results include those changes, while the structures and the relaxation that follows a capture are the first cell's. Any other charge takes the change of the nearest one that was repeated. Counting from the valence-band top, the first cell alone gave (+1/0) at 0.44 eV; (0/−1) at 0.94 eV. Not all of that is settled. A still larger cell might move (+1/0), (0/−1) and the formation energy by up to as much again, either way.", "At a charge of −1, it has 4 As at 2.36 Å, where B had 4 As at 2.07 Å. At a charge of 0, with one unpaired electron and 44% of the atoms' spin on two As and one Cd, it has 4 As at 2.36 to 2.39 Å, where B had 4 As at 2.07 Å. At a charge of +1, it has 4 As at 2.35 to 2.43 Å, where B had 4 As at 2.07 Å.", "These energies put the crystal 23 meV per atom above its competing phases of other formulas, which is within the functional's error, so it is taken as level with them, which narrows the chemical potentials' range or fixes them.", "By the forces that set off that motion, the phonons' mean energy is 70 meV, and so the Huang–Rhys factor is 1.7. That makes the band 0.21 eV wide at half its height in the cold, and 0.23 eV at 300 K. The two states' parabolas cross 2.4 eV up, which is the classical barrier to capture without light. Any error in HSE06's gap passes into these energies. Stiff modes rule the phonons' mean energy, so the Huang–Rhys factor is a lower bound. In our tests of an earlier version of this method in GaN, emission peaks were 0.15 to 0.9 eV too low, or 4 to 26% of its gap.", "The energy at a charge of +1 turns on whether one of its orbitals shifts with a band edge from r²SCAN to HSE06, so neither that nor its levels are settled. Whether a charge more positive than 0 is stable isn't known, since that turns on an energy that this method can't give.", "These numbers aren't settled, and are only for information. With the Fermi level at the valence-band top, the formation energy came out at 6.22 eV at a charge of +3, 4.79 eV at +2 and 3.82 eV at +1. Counted from the valence-band top, the runs put the level (+1/0) at 0.26 eV.", "The supercell's shape and volume were held, and the strain around this Cd reaches its images, so the formation energies may be too high or too low.", "The chemical potentials rest on energies at 0 K in r²SCAN, by our DFT code, of the elements, the host and any competing phases, each relaxed within its symmetry and searched for lower magnetic states in small cells. Those phases were picked from lists of known and predicted crystals by earlier calculations and learned potentials' estimates, so one may have been missed. Unmeasured cells that seem to be only the host with a little of the guest weren't counted."], "on HSE06": ["Our DFT code then relaxed the perfect cell and five of the defect's structures in HSE06, on the same lattice. The perfect cell's atoms hardly moved. The valence-band top is the perfect cell's highest level, moved by HSE06's step from its k-point to the true top, and the gap of 1.8 eV is HSE06's by our DFT code.", "At each structure's end our DFT code searched for a lower electronic state, with the net spin free. The atoms were held in that search, so it can miss a state that is lower only once they have moved. For the states that count it found none more than 0.03 eV lower.", "With r²SCAN, VASP also relaxed the states that are stable or nearly so in a larger supercell, of 128 atoms whose images lie 13.5 Å apart, and corrected them likewise. That changed their energies by −0.03 eV at +1, −0.21 eV at 0 and −0.50 eV at −1. In that cell they and the perfect crystal were last relaxed with four k-points in place of one, which by itself changed their energies by up to 0.17 eV. HSE06 wasn't run in that cell, and its energies at those charges are given the same changes. A still larger cell might move a level by up to as much again, either way. Any other charge takes the change of the nearest one that was repeated.", "Counting from the valence-band top, the study from r²SCAN's energies, in the same gap, has (+1/0) at 0.26 eV; (0/−1) at 0.65 eV. Not all of that study's levels are settled.", "At a charge of −1, it has 4 As at 2.36 Å, where B had 4 As at 2.07 Å. At a charge of 0, with one unpaired electron and 53% of the atoms' spin on three As and one Cd, it has 4 As at 2.35 to 2.41 Å, where B had 4 As at 2.07 Å. At a charge of +1, it has 4 As at 2.35 to 2.45 Å, where B had 4 As at 2.07 Å.", "The defect's own relaxation in HSE06 gained 0.02 eV at +3, 0.01 eV at +2, 0.01 eV at +1, 0.00 eV at 0 and 0.00 eV at −1.", "By the forces that set off that motion, the phonons' mean energy is 65 meV, and so the Huang–Rhys factor is 2.3. That makes the band 0.23 eV wide at half its height in the cold, and 0.25 eV at 300 K. The two states' parabolas cross 2.3 eV up, which is the classical barrier to capture without light. Any error in HSE06's gap passes into these energies. Stiff modes rule the phonons' mean energy, so the Huang–Rhys factor is a lower bound. This hybrid's light, as it's calculated here, wasn't checked against measurement.", "The level (+1/0) lies so near the valence-band top that the charge +1 may not be stable."], "on DD-RSH-CAM": ["Our DFT code then relaxed the perfect cell and five of the defect's structures in DD-RSH-CAM, on the same lattice. The perfect cell's atoms hardly moved. The valence-band top is the perfect cell's highest level, moved by DD-RSH-CAM's step from its k-point to the true top, and the gap of 1.8 eV is DD-RSH-CAM's by our DFT code. DD-RSH-CAM's share of exact exchange falls from 100% at short range to 11% at long range, which is the inverse of the crystal's electronic permittivity, and is half way between at 0.3 Å.", "At each structure's end our DFT code searched for a lower electronic state, with the net spin free. The atoms were held in that search, so it can miss a state that is lower only once they have moved. For the states that count it found none more than 0.03 eV lower.", "With r²SCAN, VASP also relaxed the states that are stable or nearly so in a larger supercell, of 128 atoms whose images lie 13.5 Å apart, and corrected them likewise. That changed their energies by −0.03 eV at +1, −0.21 eV at 0 and −0.50 eV at −1. In that cell they and the perfect crystal were last relaxed with four k-points in place of one, which by itself changed their energies by up to 0.17 eV. DD-RSH-CAM wasn't run in that cell, and its energies at those charges are given the same changes. A still larger cell might move a level by up to as much again, either way. Any other charge takes the change of the nearest one that was repeated.", "Counting from the valence-band top, the study from r²SCAN's energies, in HSE06's gap of 1.8 eV, has (+1/0) at 0.26 eV; (0/−1) at 0.65 eV. Not all of that study's levels are settled.", "At a charge of −1, it has 4 As at 2.36 Å, where B had 4 As at 2.07 Å. At a charge of 0, with one unpaired electron and 52% of the atoms' spin on three As and one Cd, it has 4 As at 2.36 to 2.42 Å, where B had 4 As at 2.07 Å. At a charge of +1, it has 4 As at 2.37 to 2.46 Å, where B had 4 As at 2.07 Å.", "The defect's own relaxation in DD-RSH-CAM gained 0.02 eV at +3, 0.01 eV at +2, 0.01 eV at +1, 0.00 eV at 0 and 0.00 eV at −1.", "By the forces that set off that motion, the phonons' mean energy is 63 meV, and so the Huang–Rhys factor is 2.7. That makes the band 0.24 eV wide at half its height in the cold, and 0.26 eV at 300 K. The two states' parabolas cross 1.7 eV up, which is the classical barrier to capture without light. Any error in DD-RSH-CAM's gap passes into these energies. Stiff modes rule the phonons' mean energy, so the Huang–Rhys factor is a lower bound. This hybrid's light, as it's calculated here, wasn't checked against measurement."]}, "run_times": ["HSE06 single point, with a search for lower states, in our DFT code, 2 runs (54 atoms): 39 to 76 s each on 8 vCPUs (AMD EPYC).", "HSE06 relaxation, with a search for lower states, in our DFT code, 6 runs (54 atoms): 43 to 556 s each on 8 vCPUs (AMD EPYC, Intel Xeon).", "HSE06 band edges of the host in our DFT code (2 atoms): 4 s on 16 vCPUs (AMD EPYC).", "DD-RSH-CAM single point, with a search for lower states, in our DFT code, 2 runs (54 atoms): 58 to 85 s each on 8 vCPUs (AMD EPYC).", "DD-RSH-CAM relaxation, with a search for lower states, in our DFT code, 6 runs (54 atoms): 68 to 972 s each on 8 vCPUs (AMD EPYC, Intel Xeon).", "DD-RSH-CAM band edges of the host in our DFT code (2 atoms): 4 s on 16 vCPUs (AMD EPYC).", "HSE06 single point of a reference in our DFT code, 2 runs (2 to 12 atoms): 17 to 18 s each on 8 vCPUs (AMD EPYC).", "r²SCAN single point, with a search for lower states, in our DFT code, 4 runs (54 atoms): 32 to 141 s each on 8 vCPUs (AMD EPYC, Intel Xeon).", "r²SCAN single point of a reference in our DFT code, 2 runs (2 to 12 atoms): 3 to 5 s each on 8 vCPUs (AMD EPYC).", "G₀W₀ of the host in our DFT code (2 atoms): 21 s on 16 vCPUs (Intel Xeon).", "G₀W₀ of a doped supercell in our DFT code (54 atoms): 69 s on 16 vCPUs (Intel Xeon)."]}